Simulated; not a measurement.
{"formula": "Y2FeIr4P3", "space_group": "P-4m2", "property": "relaxed structure and formation energy", "method": {"name": "r²SCAN", "program": "our DFT code", "known_error": "On magnetic metals in our tests, it missed measured formation enthalpies by 0.08 eV per atom and volumes by 2% on average. Its competing phases and elements may have used any of our builds. Put on one zero, their energies agreed within 0.13 meV per atom in nine of ten, but about one magnetic run in fifty ended in another state."}, "notes": ["A learned potential took the relaxation's first steps, and DFT finished it. No distortion of lower symmetry was looked for, except any that an order of spins or orbitals brings, so the crystal may be unstable against one.", "The values with spin–orbit coupling rest on a further run, with no atom moved and the spins started along c. All the others leave it out. In our tests on six compounds, our DFT code and VASP differed by 0.01 eV per atom on average in the coupling's effect on the formation energy.", "The hull is built from a list of measured and predicted phases of these elements, in the same method. Most of those were relaxed by a learned potential and then loosely by DFT, which in a few left the potential's cell as it was.", "In our tests the cohesive energies of 22 transition metals missed by 0.4 eV per atom on average, and a compound carries its elements' errors in proportion.", "The states at the Fermi level are averaged over about 0.1 eV.", "A label such as Ir1 counts that element's sites, in the structure's order.", "Our list of phases has no other structure of this formula, so none was compared.", "r²SCAN puts the magnetic metals Cr, Fe and Co too low in energy beside many of their compounds, so one that has been made can seem unstable, most of all where that element is among its competing phases. In our tests, the formation energies of CoSb, Co₂P, Zr₂Co, HfCo₂, FeGe, FeSi and Cr₃Si lay about 0.1 to 0.2 eV per atom above measured ones, but those of Pt's alloys with Cr or Fe (CrPt₃, FePt, FePt₃ and Fe₃Pt) lay about as far below.", "r²SCAN can give a metal moments that are too large, or that the real one lacks, and can choose the wrong order."], "caution": "Some of these results are doubtful; see the notes after them.", "values": {"formation_energy_eV_per_atom": -1.017, "energy_above_hull_meV_per_atom": 35, "cohesive_energy_eV_per_atom": 6.17, "band_gap_eV": 0.0, "states_at_fermi_level_per_eV_per_atom": 0.21, "unenhanced_sommerfeld_coefficient_mJ_per_K2_per_mol_of_atoms": 0.49, "density_g_per_cm3": 11.33, "volume_Å3_per_atom": 16.05, "magnetic_order": "antiferromagnetic", "kind_of_order_is_decided_in_this_method": false, "net_moment_μB_per_formula_unit": 0.0, "formation_energy_with_spin_orbit_eV_per_atom": -1.001, "band_gap_with_spin_orbit_eV": 0.0, "states_at_fermi_level_with_spin_orbit_per_eV_per_atom": 0.22, "dimensions_of_bonding": 3, "is_polar": false, "nearest_neighbours_Å": {"Ir–P": 2.26, "Fe–Ir": 2.4, "Y–P": 3.07}, "neighbours": {"Y": "6 P (4 at 3.07 and 2 at 3.17 Å), 8 Ir (4 at 3.07 and 4 at 3.20 Å) and 2 Fe at 3.17 Å [YP₆ trigonal prism; 1 more P at 3.85 Å]", "Fe": "4 Ir at 2.40 Å, 4 P at 2.85 Å and 4 Y at 3.17 Å", "Ir1 and Ir2": "4 P at 2.43 Å, 4 Ir at 2.85 Å and 4 Y at 3.20 Å [IrP₄ tetrahedron]", "Ir3": "3 P (1 at 2.26 and 2 at 2.40 Å), 2 Fe at 2.40 Å and 4 Y at 3.07 Å", "P1": "4 Ir at 2.40 Å, 4 Fe at 2.85 Å and 4 Y at 3.17 Å [distorted PIr₄Fe₄Y₄ cuboctahedron]", "P2": "5 Ir (1 at 2.26 and 4 at 2.43 Å) and 4 Y at 3.07 Å"}, "lowest_mixture_of_other_formulas": [{"formula": "Y2Ir4P3", "space_group": "I-4m2", "share_of_atoms": 0.675, "formation_energy_eV_per_atom": -1.162, "structure_is_from": "our own calculations"}, {"formula": "Y4Ir8P7", "space_group": "P2_1/m", "share_of_atoms": 0.158, "formation_energy_eV_per_atom": -1.161, "structure_is_by_analogy": true}, {"formula": "Fe3Ir", "space_group": "P4/mmm", "share_of_atoms": 0.133, "formation_energy_eV_per_atom": -0.164, "structure_is_by_analogy": true}, {"formula": "YP", "space_group": "Fm-3m", "share_of_atoms": 0.033, "formation_energy_eV_per_atom": -1.872, "structure_is_from": "the Materials Project"}], "energy_above_that_mixture_meV_per_atom": 35}, "structure": {"cell": {"a": 4.032, "c": 9.87}, "sites": [["Y", "2g", 0, 0.5, 0.2478], ["Fe", "1a", 0, 0, 0], ["Ir", "1c", 0.5, 0.5, 0.5], ["Ir", "1d", 0, 0, 0.5], ["Ir", "2g", 0, 0.5, 0.8674], ["P", "1b", 0.5, 0.5, 0], ["P", "2g", 0, 0.5, 0.638]], "relaxed_in": "r²SCAN", "before_relaxation": {"source": "a calculated one from the Alexandria database", "space_group": "P-4m2", "cell": {"a": 4.058, "c": 9.907}, "sites": [["Y", "2g", 0, 0.5, 0.2473], ["Fe", "1a", 0, 0, 0], ["Ir", "1c", 0.5, 0.5, 0.5], ["Ir", "1d", 0, 0, 0.5], ["Ir", "2g", 0, 0.5, 0.8689], ["P", "1b", 0.5, 0.5, 0], ["P", "2g", 0, 0.5, 0.6384]]}}, "notes_on_the_results": {"notes": ["Through its 6 P, Y shares faces with 2 Y, edges with 2 Y, 2 Fe and 9 Ir, and corners with 8 Y (Y–P–Y 127 to 137°), 4 Fe and 10 Ir. Through its 4 P, Fe shares edges with 4 Y, 4 Fe and 4 Ir, and corners with 8 Y, 4 Fe (Fe–P–Fe 180°) and 8 Ir. Through their 4 P, Ir1 and Ir2 each share edges with 4 Y and 4 Ir, and corners with 8 Y and 8 Ir (Ir–P–Ir 112 to 124°). Through its 3 P, Ir3 shares edges with 5 Y and 2 Fe, and corners with 2 Y, 4 Fe and 10 Ir (Ir–P–Ir 107 to 124°).", "The formation energy is relative to hcp Y (ferromagnetic in r²SCAN, unlike the real metal; the moments lower that metal by about 40 meV per Y atom), ferromagnetic bcc Fe, fcc Ir and black P (measured enthalpies usually start from red P or else from white P, which lies higher).", "The magnetic order is undecided, since the lowest states are too close to rank with confidence.", "Its electrons could fill whole bands, but these overlap the next by at least 1.19 eV."]}, "run_times": {"relaxation_and_ground_state": ["The learned potential PET-OMat, first guess at the structure, which DFT may not use (10 atoms): 7 s on 4 vCPUs (Intel Xeon).", "Our DFT code, r²SCAN single point, 7 runs (10 atoms): from 10 s (64 k-points, spin-polarised) to 30 s (294 k-points, spin-polarised, light settings) on 4 vCPUs, summing to 2.3 min.", "Our DFT code, r²SCAN single point, 10 runs (spin-polarised): from 9 s (10 atoms, 576 k-points) to 56 s (40 atoms, 108 k-points, light settings) on 16 vCPUs (AMD EPYC), summing to 3.8 min.", "Our DFT code, r²SCAN relaxation, 2 runs (spin-polarised): 20 s (10 atoms, 256 k-points, 6 steps) and 26 s (20 atoms, 75 k-points, 5 steps) on 16 vCPUs (AMD EPYC).", "Our DFT code, r²SCAN single point with band energies (20 atoms, 288 k-points, bands at 96 k-points, spin-polarised): 60 s on 16 vCPUs (AMD EPYC).", "Our DFT code, r²SCAN single point with density of states (20 atoms, 50 k-points, 400-point k-mesh for the density of states, spin-polarised): 31 s on 16 vCPUs (AMD EPYC).", "Our DFT code, r²SCAN+SOC single point with density of states (20 atoms, 50 k-points, 400-point k-mesh for the density of states): 37 s on 16 vCPUs (AMD EPYC).", "Together these used 2.0 vCPU-hours."]}}